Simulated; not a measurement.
{"formula": "YInV2O8", "space_group": "I-4m2", "property": "spin–orbit splittings at the band edges", "method": {"name": "r²SCAN with spin–orbit coupling", "program": "dft", "known_error": "In our tests on 11 semiconductors with no atom heavier than tellurium, r²SCAN's split-off energies were typically 5% under the measured ones (in Carrier and Wei, arXiv:cond-mat/0403409), while its gaps are usually too narrow, and its spin splittings have had only one test against measurement (Sakano et al., arXiv:1205.3005)."}, "notes": ["The bands, and so the gap, were made self-consistent with spin–orbit coupling, with no atom moved.", "The remaining notes are on the crystal's structure and ground state.", "In our tests on thirteen oxides of pentavalent V, the gap in r²SCAN was from 13% narrower than the measured one to 30% wider, and more often wider."], "structure": {"cell": {"a": 6.983, "c": 6.282}, "sites": [["Y", "2a", 0, 0, 0], ["In", "2c", 0, 0.5, 0.25], ["V", "2b", 0, 0, 0.5], ["V", "2d", 0, 0.5, 0.75], ["O", "8i", 0.1905, 0, 0.6718], ["O", "8i", 0.3134, 0, 0.0758]], "relaxed_in": "r²SCAN", "starting_structure": "a calculated one from the Alexandria database"}, "values": {"r²SCAN_gap_without_the_coupling_eV": 3.07, "r²SCAN_gap_with_the_coupling_eV": 3.07, "valence_top_at": "Γ", "conduction_bottom_at": "Γ", "valence_spin_splitting_meV": 0, "valence_spin_splitting_coefficient_α_eV_Å": "under 0.05", "conduction_spin_splitting_meV": 0, "conduction_spin_splitting_coefficient_α_eV_Å": "under 0.05"}, "ground_state": {"method": "r²SCAN", "program": "dft", "energy_above_hull_meV_per_atom": 46, "magnetic_order": "none"}, "notes_on_the_results": {"notes": ["Without the coupling, neither edge is a threefold level that lies clear of the other bands, so no split-off energy is given.", "Spins at the valence edge: the band's two branches lie within 1 meV of each other. Near Γ they have no splitting that is linear in k, or one with a coefficient under 0.05 eV Å. The fit gives about 0.007, which is too small to be resolved here.", "Spins at the conduction edge: the band's two branches lie within 1 meV of each other. Near Γ they have no splitting that is linear in k, or one with a coefficient under 0.05 eV Å. The fit gives about 0.029, which is too small to be resolved here."]}, "run_times": {"this_property": ["r²SCAN+SOC single point with band energies (12 atoms, 4×4×4 k-mesh, with a search for the band edges over many further k-points): 17 s on 16 vCPUs (AMD EPYC)."]}}